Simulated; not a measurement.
{"formula": "YbFeO3", "space_group": "Pnma", "property": "relaxed structure and ground state", "method": {"name": "r²SCAN", "program": "dft", "spin_orbit_shift_from": {"band gap": "r²SCAN+SOC", "formation energy": "r²SCAN+SOC"}, "in_general": "The crystal is relaxed with density functional theory in a plane-wave PAW code, using r²SCAN, a meta-GGA functional, with spin. DFT starts from a learned potential's guess (PET-MAD or PET-OMat) where that lies near the starting structure, and from the starting structure too where the guess goes far. A few collinear magnetic orders are tried wherever a moment survives, and the relaxation keeps the starting symmetry unless such an order lowers it. All this is at 0 K, for perfectly ordered crystals, without zero-point energy, spin–orbit coupling, a Hubbard U or long-range dispersion forces.", "caveats": ["r²SCAN binds trivalent Yb too weakly, by about 0.6 eV for each Yb atom beyond its usual error, and divalent YbCl₂ by 0.4, in our tests against measurement. It also puts Yb's filled 4f levels too high, which narrows the gap of a compound of divalent Yb or closes it."]}, "notes": ["r²SCAN binds trivalent Yb too weakly, by about 0.6 eV for each Yb atom beyond its usual error, and divalent YbCl₂ by 0.4, in our tests against measurement. It also puts Yb's filled 4f levels too high, which narrows the gap of a compound of divalent Yb or closes it."], "caution": "Some of these results are doubtful; see the notes after them.", "values": {"volume_Å3_per_atom": 10.94, "density_g_per_cm3": 8.4, "formation_energy_eV_per_atom": -2.577, "cohesive_energy_eV_per_atom": 5.62, "band_gap_eV": 0.16, "least_direct_gap_eV": 0.17, "formation_energy_with_spin_orbit_eV_per_atom": -2.6, "band_gap_with_spin_orbit_eV": 0.2, "magnetic_order": "antiferromagnetic", "net_spin_moment_μB_per_formula_unit": 0.0, "largest_atomic_spin_moment_μB": 3.76}, "structure": {"cell": {"a": 5.562, "b": 7.538, "c": 5.22}, "sites": [["Yb", "4c", 0.072, 0.25, 0.4782], ["Fe", "4a", 0, 0, 0], ["O", "4c", 0.4565, 0.25, 0.6188], ["O", "8d", 0.1945, 0.5609, 0.6912]], "relaxed_in": "r²SCAN", "starting_structure": "a measured one from the Crystallography Open Database", "before_relaxation": {"space_group": "Pnma", "cell": {"a": 5.557, "b": 7.57, "c": 5.233}, "sites": [["Yb", "4c", 0.0708, 0.25, 0.4806], ["Fe", "4a", 0, 0, 0], ["O", "4c", 0.4537, 0.25, 0.6169], ["O", "8d", 0.1923, 0.5599, 0.6886]]}}, "measured": ["Measured at an unlisted temperature: a = 5.557 Å, b = 7.570 Å and c = 5.233 Å (Marezio et al., Acta Crystallographica B 26, 2008, 1970; COD 2107089). The relaxed volume is 0.6% smaller. In the measured cell, the relaxed fractional coordinates put every atom within 0.02 Å of its measured place."], "notes_on_the_results": {"notes": ["Relaxed YbFeO₃: space group Pnma, 20 atoms in the primitive cell, 10.94 Å³ per atom, 8.40 g/cm³", "Neighbours: Yb has 8 O at 2.20 to 2.68 Å [1 more O at 3.18 Å]. Fe has 6 O (2 at 1.99, 2 at 2.00 and 2 at 2.02 Å) [FeO₆ octahedron]. O1 has 2 Fe at 2.00 Å (141° apart) and 2 Yb at 2.20 and 2.26 Å. O2 has 2 Fe at 1.99 and 2.02 Å (143° apart) and 3 Yb (1 at 2.24, 1 at 2.44 and 1 at 2.68 Å). The shortest Yb–Fe distance is 3.04 Å, Yb–Yb 3.66 Å and Fe–Fe 3.77 Å.", "Formation energy: −2.577 eV per atom, from fcc Yb (space group Fm-3m), ferromagnetic bcc Fe (space group Im-3m) and O₂ molecules.", "Magnetism: undecided, since the lowest states are too close to rank with confidence. One has a net moment of 1.0 μB per formula unit, and the results here are for another, which is antiferromagnetic, with no net moment. Fe spins are opposed in all of the Fe–Fe pairs at 3.77 Å and in all at 3.81 Å. Yb spins are parallel out to 3.66 Å, and opposed in all of the Yb–Yb pairs at 3.86 Å and in none at 3.97 Å. The pairs of Fe spins that O bridges at over 140° are Fe–O–Fe at 3.77 Å (141°) and 3.81 Å (143°), all opposed. The moments within atomic spheres, whose radii are about 0.4 of each atom's shortest bond and so grow with it, are Yb ±0.90, Fe ±3.76 μB.", "This is the lowest state found from 38 collinear starts. On the structure relaxed from parallel spins, rougher runs with fewer k-points give the states these energies in meV per Yb or Fe atom, by the share of pairs that are opposed: all of Fe–Fe at 3.77 Å, all at 3.82 Å, all of Yb–Yb at 3.68 Å and all at 3.86 Å, −99; this order (all of Fe–Fe at 3.77 Å, all at 3.82 Å, none of Yb–Yb at 3.68 Å and all at 3.86 Å), −98; all of Fe–Fe at 3.77 Å, all at 3.82 Å, all of Yb–Yb at 3.68 Å and none at 3.86 Å, −98; Fe opposed to Yb, −5.5; parallel, 0. With each relaxed and with the full k-points, this state lies 105 meV per Yb or Fe atom below parallel spins. The order that is lowest in the list has no final run to set against this one, so the pattern of the opposed spins is in doubt. The list leaves out further states, from −98 up.", "This order shifts atoms by up to 0.01 Å, which is averaged out in the structure above. Before that averaging, Yb has 8 O at 2.20 to 2.70 Å.", "Band gap (r²SCAN): 0.16 eV, indirect, from the zone-boundary point k = (0, 0.5, 0.5) to the zone-boundary point k = (0, 0, 0.5). The least direct gap is 0.17 eV, at the zone-boundary point k = (0, 0.5, 0.5). Here k is in the reciprocal axes of the conventional cell.", "Band gap in r²SCAN, with spin–orbit coupling: 0.20 eV, against 0.16 eV without it. The gaps alone don't show whether the coupling has inverted the bands.", "Spin moments in μB with the coupling (and without it, on the same k-mesh), started from the ground state's own along c: Yb 0.83 (0.90), Fe 3.76 (3.76). Orbital moments aren't counted.", "In r²SCAN the coupling lowers the formation energy by 0.023 eV per atom, to −2.600."], "on_the_method": {"caveats": ["The order that is lowest in the list has no final run to set against this one, so the pattern of the opposed spins is in doubt."]}}, "run_times": {"this_calculation": ["r²SCAN single point, 7 runs (20 atoms): from 25 s (90 k-points, light settings) to 8.1 min (60 k-points, spin-polarised) on 4 vCPUs, summing to 26 min.", "r²SCAN single point, 41 runs (spin-polarised): from 44 s to 41 min (both of those: 20 atoms, 90 k-points, light settings) on 16 vCPUs, summing to 4.8 h.", "r²SCAN relaxation, 4 runs (20 atoms, spin-polarised): from 3.1 min (200 k-points, 8 steps) to 37 min (90 k-points, 8 steps) on 16 vCPUs, summing to 59 min.", "r²SCAN single point, with its SCF unconverged (20 atoms, 90 k-points, spin-polarised, light settings): 11 min on 16 vCPUs (Intel Xeon).", "r²SCAN relaxation, with its SCF unconverged, 2 runs (20 atoms, 90 k-points, spin-polarised): 2.9 to 4.1 min each on 16 vCPUs.", "r²SCAN single point with band energies, 2 runs (20 atoms, 200 k-points, spin-polarised): 15 min (bands at 182 k-points) and 16 min (bands at 46 k-points) on 16 vCPUs (AMD EPYC).", "r²SCAN+SOC single point with band energies, with its SCF unconverged, 2 runs (20 atoms, 60 k-points): 9.8 min (with a search for the band edges over many further k-points) and 14 min (bands at 17 k-points) on 16 vCPUs (AMD EPYC).", "r²SCAN+SOC single point with band energies, 2 runs (20 atoms, 60 k-points): 13 min (bands at 17 k-points) and 50 min (with a search for the band edges over many further k-points) on 32 vCPUs.", "Together these used 147 vCPU-hours."]}}